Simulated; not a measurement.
{"formula": "LiLu(CO3)2", "space_group": "R-3", "property": "orbital make-up of the electronic states", "method": {"name": "r²SCAN, with Löwdin's projections of the states", "program": "our DFT code", "known_error": "In our tests on 61 crystals, our DFT code and VASP agreed within 0.05 eV on a centre and 1 point on a share nine times in ten, but another choice of orbitals often changes a share by 10 to 60% of itself, and typically moves a centre by 0.1 eV, or by 0.3 for an early metal's d and 0.7 for a metal's p."}, "notes": ["Our DFT code projects the states on free atoms' orbitals, made orthogonal by Löwdin's method, and our own script averages over energy, so counts and shares are approximate.", "A shell's centre is the mean energy of the middle 80% of its filled states, over all its element's atoms, and its marks are the means around their 10% and 90% points. Its count includes its share of the bonds, so a formally empty shell has one too.", "What a shell has below the lowest energy that is counted, as in the 2s bands of N, O and F, is left out, so its count can be short.", "Energies are from the valence-band top, and states are counted down to −12 eV. A shell may have gaps between its marks, so its centre is a mean and needn't be a level. Weight in a distant band can pull a mark far out, and the centre too.", "The shares of the highest filled and the lowest empty state are means over any states that are degenerate with them. Those within 0.3 eV can differ, since a flatter band nearby can outweigh that state.", "The rest of the states lies in shells that aren't named, such as most elements' outer s, or in no orbital, as between the atoms. Most metals' empty p shells aren't projected on, so their neighbours' counts and shares take in part of that weight.", "The d shell of Lu is wide enough to take in part of the neighbours' states, so its weight in the filled states can be too high.", "r²SCAN puts Lu's filled 4f levels too high, so their centre is too shallow, and their share of the highest filled states can be too high.", "These states are calculated without spin–orbit coupling, which would split Lu 4f.", "The remaining notes are on the crystal's structure and ground state.", "The gap in r²SCAN is typically 20 to 30% too narrow, by our tests."], "caution": "The crystal's structure or ground state is in some doubt; see the notes after the results.", "structure": {"cell": {"a": 4.797, "c": 15.614}, "sites": [["Li", "3a", 0, 0, 0], ["Lu", "3b", 0, 0, 0.5], ["C", "6c", 0, 0, 0.2515], ["O", "18f", -0.0081, 0.2638, 0.2508]], "relaxed_in": "r²SCAN", "starting_structure": "a calculated one, made by putting other elements into a structure from the Materials Project or the Crystallography Open Database and relaxing it with the learned potential PET-OMat"}, "values": {"filled_shells": {"Lu 5d": {"electrons_per_atom": 1.1, "centre_eV": -4.15, "lower_mark_eV": -7.8, "upper_mark_eV": -1.2}, "Lu 4f": {"electrons_per_atom": 14.0, "centre_eV": -2.23, "lower_mark_eV": -2.6, "upper_mark_eV": -1.7}, "C 2p": {"electrons_per_atom": 1.4, "centre_eV": -6.08, "lower_mark_eV": -6.7, "upper_mark_eV": -5.2}, "O 2p": {"electrons_per_atom": 4.8, "centre_eV": -3.2, "lower_mark_eV": -7.1, "upper_mark_eV": -0.6}}, "shares_within_0.3_eV_of_the_valence_band_top_percent": {"O 2p": 94, "Lu 4f": 4, "Lu 5d": 1, "the rest": 1}, "shares_within_0.3_eV_of_the_conduction_band_bottom_percent": {"C 2p": 43, "Lu 5d": 35, "O 2p": 16, "the rest": 6}, "shares_of_the_highest_filled_state_percent": {"O 2p": 95, "Lu 4f": 4, "the rest": 1}, "shares_of_the_lowest_empty_state_percent": {"C 2p": 43, "Lu 5d": 39, "O 2p": 12, "the rest": 5}}, "ground_state": {"method": "r²SCAN", "program": "our DFT code", "energy_above_hull_meV_per_atom": 0, "magnetic_order": "none"}, "notes_on_the_results": {"notes": ["The remaining notes are on the crystal's structure and ground state.", "Learned potentials relaxed some other structures of this formula and put them higher, and DFT didn't calculate them, so one may still be lower."]}, "run_times": {"this_property": ["Our DFT code, r²SCAN single point with density of states (10 atoms, 6×6×6 k-mesh, 14×14×14 k-mesh for the density of states): 10 s on 16 vCPUs (AMD EPYC)."]}}